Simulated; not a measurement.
{"formula": "C8H8CdN4S2", "space_group": "C2/c", "property": "relaxed structure and formation energy", "method": {"name": "r²SCAN+rVV10", "program": "dft", "known_error": "On molecular and organic crystals with hydrogen in our tests, none with a Hubbard U, it put 14 formation energies 0.1 eV per atom below their measured enthalpies, and made volumes 5% too small, on average. Its competing phases and elements may have used one too. Put on one zero, their energies agreed within 0.13 meV per atom in nine of ten, but about one magnetic run in fifty ended in another state."}, "notes": ["The hull is built from a list of measured and predicted phases of these elements, in the same method. Most of those were relaxed by a learned potential and then loosely by DFT, which in a few left the potential's cell as it was.", "The formation energy leaves out zero-point energy, which matters with so much hydrogen, and in our tests those of compounds rich in N–H bonds lay 0.06 to 0.19 eV per atom below their measured enthalpies.", "An organic compound can lie far above the hull and still keep, since its bonds change only over high barriers.", "The groups are judged by their atoms' distances, and leave out bonds to metals.", "A label such as C1 counts that element's sites, in the structure's order.", "The formation energy is relative to hcp Cd, graphite, N₂ molecules, H₂ molecules and orthorhombic S₈.", "Our list of phases has no other structure of this formula, so none was compared.", "The gap in r²SCAN+rVV10 is typically 20 to 30% too narrow, by our tests."], "structure": {"cell": {"a": 10.548, "b": 12.759, "c": 8.339, "beta": 104.73}, "sites": [["Cd", "4e", 0, 0.2109, 0.25], ["C", "4e", 0, 0.5774, 0.25], ["C", "4e", 0, 0.7951, 0.25], ["C", "8f", 0.0597, 0.2597, 0.8937], ["C", "8f", 0.0596, 0.369, 0.8945], ["C", "8f", 0.2311, 0.3813, 0.4633], ["N", "8f", 0.1156, 0.204, 0.042], ["N", "8f", 0.1539, 0.3344, 0.3633], ["H", "4e", 0, 0.4926, 0.25], ["H", "4e", 0, 0.8801, 0.25], ["H", "8f", 0.1047, 0.4111, 1.0077], ["H", "8f", 0.1349, 0.1275, 0.0218], ["H", "8f", 0.1986, 0.2382, 0.1113], ["S", "8f", 0.1631, 0.0513, 0.3978]], "relaxed_in": "r²SCAN+rVV10", "before_relaxation": {"source": "a measured one from the Crystallography Open Database", "space_group": "C2/c", "cell": {"a": 10.87, "b": 12.898, "c": 8.336, "beta": 106.5}, "sites": [["Cd", "4e", 0, 0.2075, 0.25], ["C", "4e", 0, 0.5789, 0.25], ["C", "4e", 0, 0.7925, 0.25], ["C", "8f", 0.0594, 0.2606, 0.8945], ["C", "8f", 0.0598, 0.3684, 0.8956], ["C", "8f", 0.2293, 0.3798, 0.4648], ["N", "8f", 0.1151, 0.2057, 0.0483], ["N", "8f", 0.1468, 0.333, 0.376], ["H", "4e", 0, 0.5053, 0.25], ["H", "4e", 0, 0.8661, 0.25], ["H", "8f", 0.1007, 0.4054, 0.9951], ["H", "8f", 0.1263, 0.1377, 0.0223], ["H", "8f", 0.1952, 0.233, 0.0968], ["S", "8f", 0.1556, 0.052, 0.4089]]}}, "values": {"formation_energy_eV_per_atom": -0.068, "energy_above_hull_meV_per_atom": 189, "cohesive_energy_eV_per_atom": 4.72, "band_gap_eV": 3.62, "gap_is_direct": true, "least_direct_gap_eV": 3.62, "density_g_per_cm3": 2.06, "volume_Å3_per_atom": 11.8, "magnetic_order": "none", "covalent_groups_of_non_metals_per_formula_unit": {"C6H8N2": 1, "CNS": 2}, "dimensions_of_bonding": 2, "is_polar": false, "nearest_neighbours_Å": {"N–H": 1.02, "C–H": 1.08, "C–N": 1.17, "C–C": 1.39, "C–S": 1.63, "Cd–N": 2.29}, "neighbours": {"Cd": "4 N (2 at 2.29 and 2 at 2.36 Å) and 2 S at 2.75 Å [CdN₄S₂ octahedron, angles 83 to 100°]", "C1, C2 and C4": "1 H at 1.08 to 1.09 Å and 2 C at 1.39 Å (C–C–C 119 to 121°)", "C3": "2 C at 1.39 Å and 1 N at 1.42 Å", "C5": "1 N at 1.17 Å and 1 S at 1.63 Å (N–C–S 179°)", "N1": "2 H at 1.02 Å (109° apart), 1 C at 1.42 Å and 1 Cd at 2.36 Å (C–N–Cd 116°)", "N2": "1 C at 1.17 Å and 1 Cd at 2.29 Å (C–N–Cd 160°)", "H1, H2 and H3": "1 C at 1.08 to 1.09 Å", "H4": "1 N at 1.02 Å, facing 1 S at 2.55 Å (N–H···S 166°)", "H5": "1 N at 1.02 Å, facing 1 N at 2.58 Å (N–H···N 111°)", "S": "1 C at 1.63 Å and 1 Cd at 2.75 Å (C–S–Cd 100°)"}, "lowest_mixture_of_other_formulas": [{"formula": "C3H6N6", "space_group": "P2_1/c", "share_of_atoms": 0.29, "formation_energy_eV_per_atom": -0.23}, {"formula": "C", "share_of_atoms": 0.29}, {"formula": "(NH4)2S", "space_group": "Fm-3m", "share_of_atoms": 0.279, "formation_energy_eV_per_atom": -0.377, "structure_is_from": "OQMD"}, {"formula": "CdS", "space_group": "P6_3mc", "share_of_atoms": 0.087, "formation_energy_eV_per_atom": -0.786, "structure_is_from": "the Materials Project"}, {"formula": "(NH4)2S5", "space_group": "P2_1/c", "share_of_atoms": 0.054, "formation_energy_eV_per_atom": -0.3, "structure_is_from": "the Materials Project"}], "energy_above_that_mixture_meV_per_atom": 189}, "measured": ["Measured at 150 K: a = 10.870 Å, b = 12.898 Å, c = 8.336 Å and β = 106.50° (Chemli et al., Acta Crystallographica E, 2013; COD 2238937). The relaxed volume is 3.1% smaller. In the measured cell, the relaxed fractional coordinates put every atom within 0.19 Å of its measured place.", "Measured: volume 12.18 Å³/atom (150 K, diffraction)."], "notes_on_the_results": {"notes": ["DFT reaches this structure both by itself and after a learned potential has taken the relaxation's first steps. No distortion of lower symmetry was looked for, except any that an order of spins or orbitals brings, so the crystal may be unstable against one.", "The strongest bonds, judged by their lengths, form layers, and the shortest contact between those is H–S at 2.55 Å. Between atoms other than H it is C–N at 3.52 Å.", "No moments survive from a start with parallel spins.", "The band gap is direct, at the zone-boundary point k = (0, 1, 0). Here k is in the reciprocal axes of the conventional cell."]}, "run_times": {"relaxation_and_ground_state": ["The learned potential PET-MAD, first guess at the structure, which DFT may not use (46 atoms): 16 s on 4 vCPUs (Intel Xeon).", "r²SCAN+rVV10 single point, 2 runs (46 atoms, 18 k-points, spin-polarised): 10 to 17 s each on 16 vCPUs (AMD EPYC).", "r²SCAN+rVV10 relaxation, 4 runs (46 atoms): from 10 s (24 k-points, 2 steps) to 26 s (84 k-points, 2 steps) on 16 vCPUs (AMD EPYC), summing to 76 s.", "r²SCAN+rVV10 single point with band energies, 2 runs (46 atoms, 24 k-points): 9 s (bands at 5 k-points) and 17 s (bands at 50 k-points) on 16 vCPUs (AMD EPYC).", "Together these used 35 vCPU-minutes."]}}